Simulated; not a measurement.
{"formula": "Ce2RhIn8", "space_group": "P4/mmm", "property": "altermagnetism and spin splitting", "method": {"name": "r²SCAN", "program": "dft", "known_error": "Its classing of a given order agreed with a second analysis for all 137 antiferromagnets in our tests, so it is as sure as the calculated order and structure."}, "notes": ["These values belong to the calculated collinear order, which may well not be the real one, and another order would have others.", "The remaining notes are on the crystal's structure and ground state.", "r²SCAN leaves the 4f electron of trivalent Ce at the Fermi level, which can make an insulator a metal. A partly filled 4f shell has several states in r²SCAN, and a calculation can end in one that is up to 0.1 eV per atom above the lowest.", "r²SCAN can give a metal moments that are too large, or that the real one lacks, and can choose the wrong order."], "structure": {"cell": {"a": 4.695, "c": 12.225}, "sites": [["Ce", "2g", 0, 0, 0.3073], ["Rh", "1a", 0, 0, 0], ["In", "2e", 0, 0.5, 0.5], ["In", "2h", 0.5, 0.5, 0.3059], ["In", "4i", 0, 0.5, 0.1201]], "relaxed_in": "r²SCAN", "starting_structure": "a measured one from the Crystallography Open Database"}, "values": {"is_altermagnet": false, "largest_spin_moment_within_a_sphere_μB": 0.96}, "measured": ["Measured: ordered moment 0.55 μB (alternating CeRhIn5 and CeIn3 layers, for Ce, neutron scattering).", "Measured: ordered moment 0.55 μB (for Ce, by neutron scattering)."], "ground_state": {"method": "r²SCAN", "program": "dft", "energy_above_hull_meV_per_atom": 0, "magnetic_order": "antiferromagnetic"}, "notes_on_the_results": {"notes": ["In the calculated order, spins are opposed in all of the Ce–Ce pairs at 4.69 Å and in all at 4.71 Å. The real crystal's pattern can be another.", "It isn't an altermagnet, since a translation takes one spin's atoms to the other's, which makes the two spins' bands the same at every k-point. None of the orders that were searched is one."]}}